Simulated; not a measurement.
{"formula": "CaLaAgTe3", "space_group": "P2_1/m", "property": "relaxed structure and formation energy", "method": {"name": "r²SCAN+rVV10", "program": "dft"}, "notes": ["A learned potential took the relaxation's first steps, and DFT finished it. No distortion of lower symmetry was looked for, except any that an order of spins or orbitals brings, so the crystal may be unstable against one.", "The values with spin–orbit coupling rest on a further run, with no atom moved. All the others leave it out.", "The hull is built from a list of measured and predicted phases of these elements, in the same method. Most of those were relaxed by a learned potential and then loosely by DFT, which in a few left the potential's cell as it was.", "In our tests the cohesive energies of 22 transition metals missed by 0.4 eV per atom on average, and a compound carries its elements' errors in proportion.", "A label such as Te1 counts that element's sites, in the structure's order.", "Our list of phases has no other structure of this formula, so none was compared.", "r²SCAN+rVV10 puts Cu's and Ag's filled d levels too high, so such a compound's gap is typically 0.6 to 1.1 eV too narrow, and can close.", "With spin–orbit coupling a gap in r²SCAN+rVV10 is usually too narrow, so it needn't be nearer the real one than the gap without."], "values": {"formation_energy_eV_per_atom": -1.443, "energy_above_hull_meV_per_atom": 21, "cohesive_energy_eV_per_atom": 4.3, "band_gap_eV": 0.96, "gap_is_direct": false, "least_direct_gap_eV": 1.1, "density_g_per_cm3": 5.95, "volume_Å3_per_atom": 31.13, "magnetic_order": "none", "formation_energy_with_spin_orbit_eV_per_atom": -1.436, "band_gap_with_spin_orbit_eV": 0.76, "least_direct_gap_with_spin_orbit_eV": 0.99, "dimensions_of_bonding": 3, "is_polar": false, "nearest_neighbours_Å": {"Ag–Te": 2.83, "Ca–Te": 3.12, "La–Te": 3.23}, "neighbours": {"Ag": "4 Te (1 at 2.83, 2 at 2.87 and 1 at 2.92 Å), 2 Ag at 2.87 Å and 1 La at 3.64 Å [AgTe₄, with angles of 94, 99, 112 and 121°]", "Ca": "6 Te at 3.12 to 3.17 Å [CaTe₆ octahedron, angles 85 to 96°]", "La": "7 Te at 3.23 to 3.56 Å and 1 Ag at 3.64 Å", "Te1": "1 Ag at 2.83 Å, 2 Ca at 3.17 Å and 3 La (2 at 3.28 and 1 at 3.56 Å)", "Te2": "3 Ca (2 at 3.12 and 1 at 3.13 Å) and 2 La at 3.23 Å", "Te3": "3 Ag (2 at 2.87 and 1 at 2.92 Å), 1 Ca at 3.16 Å and 2 La at 3.32 Å"}, "shortest_distances_of_other_pairs_Å": {"Ag–Ca": 3.68}, "lowest_mixture_of_other_formulas": [{"formula": "LaTe2", "space_group": "P4bm", "share_of_atoms": 0.5, "formation_energy_eV_per_atom": -1.642, "structure_is_from": "the Materials Project"}, {"formula": "CaTe", "space_group": "Fm-3m", "share_of_atoms": 0.333, "formation_energy_eV_per_atom": -1.927, "structure_is_from": "the Materials Project"}, {"formula": "Ag", "share_of_atoms": 0.167}], "energy_above_that_mixture_meV_per_atom": 21}, "structure": {"cell": {"a": 8.944, "b": 4.37, "c": 9.805, "beta": 102.97}, "sites": [["Ag", "2e", 0.0803, 0.25, 0.0794], ["Ca", "2e", 0.6685, 0.25, 0.6651], ["La", "2e", 0.1865, 0.25, 0.7419], ["Te", "2e", 0.0867, 0.25, 0.3697], ["Te", "2e", 0.5815, 0.25, 0.3374], ["Te", "2e", 0.7459, 0.25, 0.9963]], "relaxed_in": "r²SCAN+rVV10", "before_relaxation": {"source": "a calculated one from the Alexandria database", "space_group": "P2_1/m", "cell": {"a": 9.017, "b": 4.391, "c": 9.885, "beta": 102.37}, "sites": [["Ag", "2e", 0.0817, 0.25, 0.0822], ["Ca", "2e", 0.6673, 0.25, 0.6663], ["La", "2e", 0.1833, 0.25, 0.7418], ["Te", "2e", 0.0862, 0.25, 0.3712], ["Te", "2e", 0.5854, 0.25, 0.3392], ["Te", "2e", 0.7474, 0.25, 0.9987]]}}, "notes_on_the_results": {"notes": ["Through its 4 Te, Ag shares edges with 2 Ag, 2 Ca and 3 La, and corners with 2 Ag (Ag–Te–Ag 99°), 1 Ca and 3 La. Through its 6 Te, Ca shares edges with 2 Ag, 4 Ca and 4 La, and corners with 1 Ag and 6 La. Through its 7 Te, La shares faces with 2 La, edges with 3 Ag, 4 Ca and 2 La, and corners with 3 Ag and 6 Ca.", "The formation energy is relative to fcc Ag, fcc Ca, double hcp La and trigonal Te.", "No moments survive from a start with parallel spins.", "The band gap is indirect, from Γ to the zone-boundary point k = (0, 0, 0.5). The least direct gap lies at a point near k = (0.01, 0, −0.3). Here k is in the reciprocal axes of the conventional cell."], "on_the_method": {"known_error": "On compounds with a large volume per atom in our tests, it missed measured formation enthalpies by 0.06 eV per atom and volumes by 1.7% on average. Its competing phases and elements may have used any of our builds. Put on one zero, their energies agreed within 0.13 meV per atom in nine of ten, but about one magnetic run in fifty ended in another state."}}, "run_times": {"relaxation_and_ground_state": ["The learned potential PET-MAD, first guess at the structure, which DFT may not use (12 atoms): 16 s on 4 vCPUs (AMD EPYC).", "r²SCAN+rVV10 single point, 2 runs (12 atoms): 14 s (36 k-points) and 24 s (24 k-points, spin-polarised) on 4 vCPUs (AMD EPYC).", "r²SCAN+rVV10 single point (12 atoms, 100 k-points): 11 s on 16 vCPUs (AMD EPYC).", "r²SCAN+rVV10 relaxation, 2 runs (12 atoms): 10 s (48 k-points, 4 steps) and 14 s (24 k-points, 5 steps) on 16 vCPUs (AMD EPYC).", "r²SCAN+rVV10 single point with band energies, 3 runs (12 atoms, 72 k-points): from 8 s (bands at 22 k-points) to 21 s (bands at 124 k-points) on 16 vCPUs (AMD EPYC), summing to 38 s.", "r²SCAN+rVV10+SOC single point with band energies, 2 runs (12 atoms, 36 k-points): 20 s (with a search for the band edges over many further k-points) and 23 s (bands at 14 k-points) on 16 vCPUs (AMD EPYC).", "Together these used 35 vCPU-minutes."]}}